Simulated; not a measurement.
{"material": "amorphous P₀.₉B₀.₁O₂.₄ on Ge", "family": "amorphous insulators on silicon, germanium and other cubic channels", "design": {"channel": "Ge", "host": "P", "guest": "B", "share": 0.1, "nitrogen": 0}, "what": "one periodic stack of amorphous P₀.₉B₀.₁O₂.₄ and Ge(001), with two interfaces", "formula": "B4Ge88O112P36", "method": "A stack is periodic, with two abrupt interfaces on Ge(001), and has no native oxide, interlayer, hydrogen or fixed charge. The insulator has just enough extra anions to take the electrons of the faces' cut bonds. The insulator was melted and quenched between the faces by the learned potential PET-MAD, with every mass set to 25 u, under restraints that keep the channel whole, its back bonds free of anions, the anions apart and the film unpolarised. Then r²SCAN relaxed it for up to about eight steps at one k-point, with the channel's inner planes held, and lined up the two sides by the potentials at their atoms. The insulator's edges are medians over 5 cells of the glass alone, which PET-MAD quenched and r²SCAN relaxed. They are from PBE0 with 1/ε∞ of exact exchange, in one snapshot of PET-MAD's zero-point and 300 K vibrations. The channel's edges are HSE06's at r²SCAN's lattice, with the valence edge raised as spin–orbit coupling raises r²SCAN's. The code is our DFT code, but for the channel's lattice and spin–orbit shift and the glass's ε∞, which are VASP's.", "check_against_measurements": {"summary": "This method failed its check, against internal photoemission from one group on 12 channels and photoemission from seven groups on silicon. Between channels, a change in the insulator's conduction edge over the channel's valence edge was 0.68 eV off (root mean square), where 0.5 was allowed and predicting no change gives 0.70. A change of insulator was 0.69 eV off for electrons, against 0.64, and 0.87 for holes, against 0.92. Without silica, both were about twice as far off as predicting no change. Against internal photoemission, the conduction edges of insulators other than silica lay 0.5 eV too low on silicon, on average, and 0.5 eV too high on germanium. Barriers for holes were 0.7 eV too high on average, and Al₂O₃'s and HfO₂'s on silicon 0.9 to 2.3 eV too high. Nine of the alloy channels weren't compared, SiGe among them. The channel's gap, which the barrier for electrons subtracts, is unchecked, as are the density, the permittivity and the bonds.", "properties": {}}, "caveats": ["The potential feels no long-range field, and it sets where the ions near the interface end up, and so the interface's dipole. Melting eight pairs again in r²SCAN moved their mean barriers by up to 0.7 eV, and the standard errors leave that out.", "A stack has a gap if r²SCAN gives it over 0.3 eV at its one k-point. The others are averaged in, and the mean is unsound if they are the majority.", "By our own rule, a cell is partly crystallised if its cations' strongest Bragg peak is over half a perfect crystal's. Glassy ones have 0.15 to 0.4 of it, and some lie between.", "The hybrid's gaps of these glasses can miss those of real films by about 2 eV either way. Silica's is 9.9 eV against a measured 8.9 (Afanas'ev and Stesmans, 2000)."], "this_stack": {"electron_barrier_ev": 4.638, "hole_barrier_ev": 4.371, "r2scan_gap_at_one_k_point_ev": 0.508}, "mean_of_all_stacks": {"electron_barrier_ev": 4.708, "hole_barrier_ev": 4.3, "percent_with_a_gap": 60.0}, "partly_crystallised": false, "strongest_bragg_peak_of_the_cations": 0.235, "mean_atom_of_the_channel_faces": {"bonds_to_insulator_anions": 2.25, "bonds_to_insulator_cations": 0.0, "bonds_along_the_face": 0.0, "share_with_under_four_bonds": 0.0}, "largest_force_left_ev_angstrom": 0.112, "quench_ps": 14.1, "structure_from_learned_potential": {"lattice_angstrom": [[11.361, 0.0, 0.0], [0.0, 11.361, 0.0], [0.0, 0.0, 35.956]], "sites_fractional": [["Ge", 0.0176, 0.0249, 0.3884], ["Ge", 0.2279, 0.2188, 0.3941], ["Ge", 0.9663, 0.4973, 0.4006], ["Ge", 0.2688, 0.7738, 0.3922], ["Ge", 0.4688, 0.9789, 0.3835], ["Ge", 0.7622, 0.2876, 0.3958], ["Ge", 0.5055, 0.5587, 0.4089], ["Ge", 0.7147, 0.7455, 0.4032], ["Ge", 0.1199, 0.3845, 0.3622], ["Ge", 0.3686, 0.1314, 0.3501], ["Ge", 0.1218, 0.8731, 0.3536], ["Ge", 0.3779, 0.6268, 0.3561], ["Ge", 0.6071, 0.3978, 0.3605], ["Ge", 0.8691, 0.1386, 0.3564], ["Ge", 0.6247, 0.8703, 0.353], ["Ge", 0.8602, 0.6367, 0.3578], ["Ge", 0.0025, 0.2575, 0.3176], ["Ge", 0.2464, 0.9979, 0.3141], ["Ge", 0.996, 0.745, 0.3165], ["Ge", 0.2498, 0.4976, 0.3189], ["Ge", 0.5074, 0.2577, 0.3171], ["Ge", 0.7527, 0.0023, 0.317], ["Ge", 0.5008, 0.7457, 0.3148], ["Ge", 0.7475, 0.4992, 0.3178], ["Ge", 0.125, 0.125, 0.2765], ["Ge", 0.375, 0.375, 0.2765], ["Ge", 0.125, 0.625, 0.2765], ["Ge", 0.375, 0.875, 0.2765], ["Ge", 0.625, 0.125, 0.2765], ["Ge", 0.875, 0.375, 0.2765], ["Ge", 0.625, 0.625, 0.2765], ["Ge", 0.875, 0.875, 0.2765], ["Ge", 0.0, 0.0, 0.237], ["Ge", 0.25, 0.25, 0.237], ["Ge", 0.0, 0.5, 0.237], ["Ge", 0.25, 0.75, 0.237], ["Ge", 0.5, 0.0, 0.237], ["Ge", 0.75, 0.25, 0.237], ["Ge", 0.5, 0.5, 0.237], ["Ge", 0.75, 0.75, 0.237], ["Ge", 0.125, 0.375, 0.1975], ["Ge", 0.375, 0.125, 0.1975], ["Ge", 0.125, 0.875, 0.1975], ["Ge", 0.375, 0.625, 0.1975], ["Ge", 0.625, 0.375, 0.1975], ["Ge", 0.875, 0.125, 0.1975], ["Ge", 0.625, 0.875, 0.1975], ["Ge", 0.875, 0.625, 0.1975], ["Ge", 0.0, 0.25, 0.158], ["Ge", 0.25, 0.0, 0.158], ["Ge", 0.0, 0.75, 0.158], ["Ge", 0.25, 0.5, 0.158], ["Ge", 0.5, 0.25, 0.158], ["Ge", 0.75, 0.0, 0.158], ["Ge", 0.5, 0.75, 0.158], ["Ge", 0.75, 0.5, 0.158], ["Ge", 0.125, 0.125, 0.1185], ["Ge", 0.375, 0.375, 0.1185], ["Ge", 0.125, 0.625, 0.1185], ["Ge", 0.375, 0.875, 0.1185], ["Ge", 0.625, 0.125, 0.1185], ["Ge", 0.875, 0.375, 0.1185], ["Ge", 0.625, 0.625, 0.1185], ["Ge", 0.875, 0.875, 0.1185], ["Ge", 0.9982, 0.0092, 0.0765], ["Ge", 0.2599, 0.2415, 0.0811], ["Ge", 0.0091, 0.4877, 0.0812], ["Ge", 0.2568, 0.7481, 0.0799], ["Ge", 0.509, 0.9957, 0.0758], ["Ge", 0.7489, 0.2526, 0.0762], ["Ge", 0.5063, 0.4982, 0.0764], ["Ge", 0.7479, 0.75, 0.0802], ["Ge", 0.1362, 0.3612, 0.0419], ["Ge", 0.3664, 0.1129, 0.0383], ["Ge", 0.1469, 0.8883, 0.0424], ["Ge", 0.3845, 0.6312, 0.0382], ["Ge", 0.6368, 0.3794, 0.0324], ["Ge", 0.87, 0.1334, 0.0318], ["Ge", 0.6398, 0.8664, 0.0335], ["Ge", 0.8696, 0.6077, 0.0489], ["Ge", 0.0571, 0.195, 0.9998], ["Ge", 0.2942, 0.9371, 0.9892], ["Ge", 0.9978, 0.7533, 0.0212], ["Ge", 0.2595, 0.4913, 0.003], ["Ge", 0.4625, 0.2776, 0.0024], ["Ge", 0.7634, 0.0039, 0.9825], ["Ge", 0.5059, 0.7497, 0.9888], ["Ge", 0.805, 0.4845, 0.991], ["O", 0.8318, 0.7678, 0.9248], ["P", 0.0591, 0.5738, 0.9646], ["O", 0.0623, 0.455, 0.7743], ["O", 0.9982, 0.6147, 0.7376], ["O", 0.8461, 0.2955, 0.8371], ["O", 0.9586, 0.1454, 0.4613], ["P", 0.3248, 0.7535, 0.9259], ["P", 0.5017, 0.8754, 0.8715], ["O", 0.6897, 0.1038, 0.7447], ["O", 0.1462, 0.0307, 0.5488], ["O", 0.7136, 0.031, 0.4661], ["O", 0.2803, 0.1982, 0.9079], ["O", 0.828, 0.2437, 0.7714], ["O", 0.8973, 0.3075, 0.6728], ["O", 0.6248, 0.3976, 0.8889], ["P", 0.8978, 0.2059, 0.8061], ["P", 0.4875, 0.129, 0.5816], ["O", 0.829, 0.7563, 0.4383], ["P", 0.9562, 0.1842, 0.6841], ["O", 0.6928, 0.139, 0.8876], ["O", 0.8764, 0.1358, 0.7157], ["O", 0.0802, 0.0794, 0.9128], ["O", 0.0814, 0.1897, 0.6903], ["O", 0.5279, 0.5052, 0.5082], ["P", 0.5209, 0.8112, 0.6978], ["P", 0.7297, 0.6932, 0.9394], ["O", 0.4672, 0.9545, 0.8418], ["O", 0.713, 0.4356, 0.661], ["P", 0.2357, 0.8859, 0.824], ["O", 0.0539, 0.6471, 0.8001], ["O", 0.0861, 0.2883, 0.8886], ["O", 0.6537, 0.6058, 0.4122], ["O", 0.2172, 0.3668, 0.8186], ["O", 0.9655, 0.9823, 0.5907], ["P", 0.9824, 0.5187, 0.4884], ["O", 0.696, 0.7668, 0.8039], ["O", 0.2515, 0.8393, 0.9513], ["P", 0.3831, 0.1441, 0.9316], ["O", 0.0011, 0.8217, 0.4747], ["O", 0.4785, 0.7683, 0.7896], ["O", 0.5959, 0.9468, 0.7022], ["P", 0.9506, 0.8141, 0.4336], ["P", 0.8989, 0.0959, 0.6082], ["O", 0.6772, 0.1646, 0.6569], ["O", 0.754, 0.4141, 0.9473], ["O", 0.6254, 0.8386, 0.4427], ["O", 0.5477, 0.0416, 0.4231], ["O", 0.5023, 0.0605, 0.5448], ["O", 0.4756, 0.0896, 0.905], ["O", 0.2541, 0.6779, 0.9026], ["O", 0.3351, 0.7604, 0.497], ["O", 0.3185, 0.0562, 0.9554], ["P", 0.7848, 0.7773, 0.7713], ["O", 0.1861, 0.2424, 0.4941], ["O", 0.0182, 0.8767, 0.9267], ["P", 0.8734, 0.431, 0.8424], ["O", 0.828, 0.7625, 0.5185], ["O", 0.7091, 0.2432, 0.443], ["O", 0.8185, 0.5153, 0.8173], ["P", 0.0313, 0.9772, 0.5516], ["O", 0.8956, 0.0832, 0.8171], ["O", 0.1671, 0.3365, 0.56], ["P", 0.9536, 0.7629, 0.5124], ["O", 0.593, 0.7308, 0.7201], ["O", 0.2165, 0.9895, 0.8469], ["B", 0.9496, 0.7792, 0.9432], ["P", 0.4397, 0.4657, 0.4822], ["O", 0.375, 0.399, 0.9895], ["O", 0.0123, 0.4364, 0.8412], ["O", 0.88, 0.3731, 0.4131], ["O", 0.2386, 0.6991, 0.4355], ["O", 0.4717, 0.8073, 0.6609], ["O", 0.4107, 0.8524, 0.7279], ["O", 0.9257, 0.8098, 0.9815], ["O", 0.8714, 0.6759, 0.6823], ["O", 0.1126, 0.8591, 0.7993], ["P", 0.7839, 0.3769, 0.6885], ["O", 0.8465, 0.4739, 0.7173], ["P", 0.4325, 0.8797, 0.7689], ["O", 0.9926, 0.2525, 0.5229], ["O", 0.288, 0.7719, 0.8332], ["O", 0.8781, 0.0373, 0.9448], ["O", 0.0287, 0.7513, 0.4072], ["O", 0.0267, 0.8401, 0.5416], ["P", 0.6959, 0.1657, 0.4765], ["O", 0.7927, 0.1889, 0.5067], ["O", 0.7296, 0.2923, 0.7173], ["O", 0.0137, 0.545, 0.4471], ["P", 0.6547, 0.1198, 0.6199], ["O", 0.8676, 0.4717, 0.4976], ["O", 0.6114, 0.9278, 0.8943], ["O", 0.1287, 0.2448, 0.9571], ["O", 0.9766, 0.7775, 0.8519], ["O", 0.6217, 0.7668, 0.9481], ["O", 0.3678, 0.887, 0.4072], ["O", 0.7492, 0.8922, 0.75], ["O", 0.3705, 0.1236, 0.4951], ["P", 0.9288, 0.1542, 0.5004], ["O", 0.0191, 0.6386, 0.5107], ["O", 0.1761, 0.5087, 0.9576], ["O", 0.9318, 0.9448, 0.423], ["P", 0.8788, 0.6072, 0.7159], ["P", 0.5711, 0.703, 0.8154], ["B", 0.7865, 0.1968, 0.7365], ["P", 0.7232, 0.454, 0.907], ["O", 0.0945, 0.6405, 0.0011], ["O", 0.9075, 0.8101, 0.7851], ["P", 0.5953, 0.9599, 0.4544], ["O", 0.5699, 0.5773, 0.8128], ["O", 0.5443, 0.9663, 0.7697], ["O", 0.7607, 0.6307, 0.9762], ["O", 0.9245, 0.0898, 0.6508], ["O", 0.8474, 0.4493, 0.8857], ["O", 0.3214, 0.9312, 0.7845], ["O", 0.9351, 0.0363, 0.5238], ["P", 0.6461, 0.9822, 0.7397], ["O", 0.923, 0.2063, 0.5897], ["O", 0.3773, 0.1881, 0.5885], ["O", 0.4555, 0.6731, 0.4423], ["O", 0.4788, 0.4377, 0.4409], ["P", 0.6185, 0.0612, 0.9089], ["O", 0.3125, 0.2403, 0.4378], ["O", 0.0697, 0.0292, 0.9795], ["P", 0.3156, 0.2345, 0.48], ["O", 0.0915, 0.437, 0.5009], ["O", 0.4138, 0.8438, 0.9033], ["O", 0.456, 0.2327, 0.9532], ["O", 0.3226, 0.5425, 0.4775], ["O", 0.7897, 0.6631, 0.7494], ["O", 0.4431, 0.894, 0.9933], ["B", 0.0373, 0.5708, 0.7711], ["O", 0.0151, 0.666, 0.937], ["O", 0.411, 0.6865, 0.9526], ["P", 0.0162, 0.7728, 0.8137], ["O", 0.0285, 0.2568, 0.8005], ["P", 0.3392, 0.6813, 0.4654], ["O", 0.6407, 0.0512, 0.9518], ["P", 0.1141, 0.3211, 0.5241], ["P", 0.1383, 0.2096, 0.9152], ["O", 0.1321, 0.1072, 0.4102], ["O", 0.5138, 0.9699, 0.4877], ["P", 0.0942, 0.3766, 0.8099], ["O", 0.7661, 0.0493, 0.6038], ["B", 0.4887, 0.0815, 0.5066], ["O", 0.962, 0.4809, 0.9721], ["O", 0.5563, 0.7543, 0.8563], ["O", 0.7015, 0.5967, 0.9097], ["P", 0.0094, 0.0021, 0.9415], ["O", 0.6103, 0.2057, 0.5872], ["O", 0.3819, 0.3423, 0.4956], ["O", 0.5758, 0.1776, 0.4942], ["O", 0.5422, 0.0374, 0.6126]]}, "structure_after_r2scan": {"lattice_angstrom": [[11.361, 0.0, 0.0], [0.0, 11.361, 0.0], [0.0, 0.0, 35.956]], "sites_fractional": [["Ge", 0.0143, 0.034, 0.388], ["Ge", 0.2243, 0.2273, 0.3934], ["Ge", 0.9675, 0.501, 0.3975], ["Ge", 0.2637, 0.784, 0.3903], ["Ge", 0.4656, 0.9885, 0.384], ["Ge", 0.7578, 0.2962, 0.3931], ["Ge", 0.4989, 0.5727, 0.4073], ["Ge", 0.7255, 0.7364, 0.3934], ["Ge", 0.1205, 0.3887, 0.361], ["Ge", 0.3668, 0.1382, 0.3501], ["Ge", 0.1159, 0.8808, 0.3538], ["Ge", 0.3733, 0.6365, 0.3553], ["Ge", 0.5995, 0.4026, 0.3599], ["Ge", 0.8641, 0.1429, 0.3561], ["Ge", 0.6209, 0.8776, 0.3542], ["Ge", 0.8663, 0.6319, 0.3539], ["Ge", 0.0019, 0.2583, 0.3172], ["Ge", 0.2469, 0.9999, 0.3141], ["Ge", 0.9988, 0.7489, 0.3153], ["Ge", 0.2514, 0.5004, 0.3178], ["Ge", 0.5079, 0.2593, 0.3161], ["Ge", 0.752, 0.003, 0.3164], ["Ge", 0.5022, 0.75, 0.3145], ["Ge", 0.7449, 0.4961, 0.3165], ["Ge", 0.125, 0.125, 0.2765], ["Ge", 0.375, 0.375, 0.2765], ["Ge", 0.125, 0.625, 0.2765], ["Ge", 0.375, 0.875, 0.2765], ["Ge", 0.625, 0.125, 0.2765], ["Ge", 0.875, 0.375, 0.2765], ["Ge", 0.625, 0.625, 0.2765], ["Ge", 0.875, 0.875, 0.2765], ["Ge", 0.0, 0.0, 0.237], ["Ge", 0.25, 0.25, 0.237], ["Ge", 0.0, 0.5, 0.237], ["Ge", 0.25, 0.75, 0.237], ["Ge", 0.5, 0.0, 0.237], ["Ge", 0.75, 0.25, 0.237], ["Ge", 0.5, 0.5, 0.237], ["Ge", 0.75, 0.75, 0.237], ["Ge", 0.125, 0.375, 0.1975], ["Ge", 0.375, 0.125, 0.1975], ["Ge", 0.125, 0.875, 0.1975], ["Ge", 0.375, 0.625, 0.1975], ["Ge", 0.625, 0.375, 0.1975], ["Ge", 0.875, 0.125, 0.1975], ["Ge", 0.625, 0.875, 0.1975], ["Ge", 0.875, 0.625, 0.1975], ["Ge", 0.0, 0.25, 0.158], ["Ge", 0.25, 0.0, 0.158], ["Ge", 0.0, 0.75, 0.158], ["Ge", 0.25, 0.5, 0.158], ["Ge", 0.5, 0.25, 0.158], ["Ge", 0.75, 0.0, 0.158], ["Ge", 0.5, 0.75, 0.158], ["Ge", 0.75, 0.5, 0.158], ["Ge", 0.125, 0.125, 0.1185], ["Ge", 0.375, 0.375, 0.1185], ["Ge", 0.125, 0.625, 0.1185], ["Ge", 0.375, 0.875, 0.1185], ["Ge", 0.625, 0.125, 0.1185], ["Ge", 0.875, 0.375, 0.1185], ["Ge", 0.625, 0.625, 0.1185], ["Ge", 0.875, 0.875, 0.1185], ["Ge", 0.9955, 0.01, 0.0767], ["Ge", 0.2586, 0.2415, 0.0811], ["Ge", 0.0076, 0.4868, 0.0811], ["Ge", 0.2546, 0.7493, 0.0798], ["Ge", 0.5042, 0.9994, 0.0761], ["Ge", 0.7452, 0.2541, 0.0771], ["Ge", 0.5051, 0.498, 0.0759], ["Ge", 0.7469, 0.7493, 0.0805], ["Ge", 0.1302, 0.3544, 0.0412], ["Ge", 0.3519, 0.1023, 0.0388], ["Ge", 0.1342, 0.882, 0.0422], ["Ge", 0.3766, 0.6285, 0.0382], ["Ge", 0.6289, 0.3696, 0.0315], ["Ge", 0.8544, 0.1262, 0.0334], ["Ge", 0.6277, 0.8608, 0.0348], ["Ge", 0.8617, 0.6007, 0.0494], ["Ge", 0.0304, 0.1965, 0.9992], ["Ge", 0.2663, 0.9164, 0.9881], ["Ge", 0.9865, 0.7443, 0.0227], ["Ge", 0.2541, 0.4845, 0.0041], ["Ge", 0.4461, 0.2667, 0.0037], ["Ge", 0.7356, 0.9978, 0.986], ["Ge", 0.4912, 0.7536, 0.9909], ["Ge", 0.7899, 0.4841, 0.9931], ["O", 0.8185, 0.7495, 0.9261], ["P", 0.0492, 0.5657, 0.9666], ["O", 0.0158, 0.4525, 0.7726], ["O", 0.9537, 0.6107, 0.735], ["O", 0.8042, 0.3101, 0.8357], ["O", 0.9599, 0.1682, 0.4631], ["P", 0.3141, 0.7297, 0.9273], ["P", 0.4706, 0.8711, 0.8733], ["O", 0.65, 0.1009, 0.7489], ["O", 0.0999, 0.0194, 0.5649], ["O", 0.7049, 0.0533, 0.4636], ["O", 0.2384, 0.1805, 0.9071], ["O", 0.7975, 0.2417, 0.7708], ["O", 0.8308, 0.3058, 0.6704], ["O", 0.5986, 0.3961, 0.8921], ["P", 0.8577, 0.212, 0.8078], ["P", 0.4444, 0.1593, 0.5793], ["O", 0.8151, 0.7743, 0.4333], ["P", 0.8973, 0.1856, 0.6808], ["O", 0.6482, 0.1428, 0.8935], ["O", 0.8249, 0.1342, 0.7136], ["O", 0.0349, 0.0729, 0.9127], ["O", 0.0231, 0.1972, 0.6849], ["O", 0.5291, 0.5176, 0.5067], ["P", 0.4789, 0.8127, 0.7002], ["P", 0.7089, 0.6911, 0.9423], ["O", 0.4291, 0.9489, 0.8441], ["O", 0.644, 0.4328, 0.6656], ["P", 0.188, 0.9006, 0.8257], ["O", 0.026, 0.6488, 0.7954], ["O", 0.0495, 0.2762, 0.8847], ["O", 0.6498, 0.6108, 0.4092], ["O", 0.1797, 0.3764, 0.8157], ["O", 0.8871, 0.9775, 0.5875], ["P", 0.9572, 0.5211, 0.4853], ["O", 0.6522, 0.7614, 0.8029], ["O", 0.2307, 0.8061, 0.9526], ["P", 0.3357, 0.13, 0.9337], ["O", 0.9821, 0.8211, 0.4744], ["O", 0.4314, 0.763, 0.7928], ["O", 0.5542, 0.9473, 0.7053], ["P", 0.9403, 0.8253, 0.4324], ["P", 0.8286, 0.0939, 0.6057], ["O", 0.6128, 0.1539, 0.6629], ["O", 0.7403, 0.416, 0.9479], ["O", 0.6105, 0.8621, 0.4409], ["O", 0.5288, 0.0633, 0.424], ["O", 0.4903, 0.096, 0.5443], ["O", 0.4362, 0.0726, 0.9109], ["O", 0.2573, 0.6462, 0.9029], ["O", 0.3337, 0.7903, 0.4923], ["O", 0.2654, 0.0404, 0.9557], ["P", 0.7444, 0.7724, 0.7716], ["O", 0.1814, 0.2568, 0.5006], ["O", 0.997, 0.8688, 0.9285], ["P", 0.8379, 0.4436, 0.842], ["O", 0.7936, 0.7662, 0.5121], ["O", 0.7077, 0.2646, 0.4418], ["O", 0.7864, 0.5307, 0.8171], ["P", 0.9851, 0.9745, 0.5554], ["O", 0.8497, 0.093, 0.8219], ["O", 0.1404, 0.3834, 0.5607], ["P", 0.9203, 0.7638, 0.5102], ["O", 0.5503, 0.7304, 0.7221], ["O", 0.1671, 0.0149, 0.8425], ["B", 0.9345, 0.7665, 0.945], ["P", 0.4357, 0.4846, 0.4817], ["O", 0.3848, 0.4067, 0.9944], ["O", 0.9774, 0.4436, 0.8407], ["O", 0.8823, 0.3756, 0.4077], ["O", 0.2344, 0.7092, 0.4338], ["O", 0.4322, 0.8106, 0.663], ["O", 0.3698, 0.8514, 0.7304], ["O", 0.9101, 0.7962, 0.983], ["O", 0.8236, 0.6704, 0.6805], ["O", 0.0688, 0.8634, 0.8001], ["P", 0.7247, 0.3751, 0.6905], ["O", 0.7984, 0.4711, 0.7166], ["P", 0.3916, 0.8763, 0.7717], ["O", 0.9865, 0.2562, 0.5281], ["O", 0.234, 0.7906, 0.841], ["O", 0.8424, 0.0165, 0.9464], ["O", 0.0193, 0.7636, 0.4061], ["O", 0.9838, 0.8401, 0.5421], ["P", 0.6905, 0.1865, 0.4749], ["O", 0.7861, 0.2055, 0.5059], ["O", 0.6803, 0.2903, 0.7207], ["O", 0.9903, 0.5585, 0.4451], ["P", 0.5893, 0.1273, 0.6243], ["O", 0.8452, 0.4651, 0.4928], ["O", 0.581, 0.9263, 0.895], ["O", 0.0858, 0.244, 0.9541], ["O", 0.9439, 0.759, 0.8515], ["O", 0.6114, 0.7778, 0.9509], ["O", 0.3577, 0.9001, 0.4054], ["O", 0.7112, 0.89, 0.7512], ["O", 0.3656, 0.1458, 0.4917], ["P", 0.9218, 0.1681, 0.5016], ["O", 0.9842, 0.6382, 0.5104], ["O", 0.165, 0.4991, 0.9591], ["O", 0.9332, 0.9592, 0.4246], ["P", 0.8326, 0.6036, 0.7144], ["P", 0.5302, 0.697, 0.8165], ["B", 0.7428, 0.1946, 0.7378], ["P", 0.6963, 0.4562, 0.9093], ["O", 0.0858, 0.6334, 0.0025], ["O", 0.8669, 0.8018, 0.7861], ["P", 0.5841, 0.98, 0.4541], ["O", 0.527, 0.5715, 0.8135], ["O", 0.5063, 0.9588, 0.7732], ["O", 0.7315, 0.6275, 0.9794], ["O", 0.8643, 0.092, 0.6477], ["O", 0.8154, 0.4623, 0.885], ["O", 0.2803, 0.9293, 0.7864], ["O", 0.9216, 0.0432, 0.5214], ["P", 0.6061, 0.9798, 0.7428], ["O", 0.8518, 0.2012, 0.5852], ["O", 0.3327, 0.2194, 0.5773], ["O", 0.4522, 0.689, 0.44], ["O", 0.4679, 0.4537, 0.4401], ["P", 0.5811, 0.0555, 0.9133], ["O", 0.2857, 0.2704, 0.4392], ["O", 0.0364, 0.0274, 0.9802], ["P", 0.3034, 0.2576, 0.4808], ["O", 0.0682, 0.439, 0.4955], ["O", 0.3888, 0.8336, 0.9055], ["O", 0.3946, 0.2267, 0.9553], ["O", 0.3221, 0.567, 0.479], ["O", 0.748, 0.6617, 0.7481], ["O", 0.4192, 0.8936, 0.9905], ["B", 0.9973, 0.5693, 0.7683], ["O", 0.006, 0.6573, 0.9386], ["O", 0.4088, 0.6753, 0.9538], ["P", 0.9811, 0.7665, 0.8131], ["O", 0.9902, 0.2592, 0.8026], ["P", 0.3375, 0.7018, 0.4634], ["O", 0.6081, 0.0397, 0.9559], ["P", 0.0981, 0.3409, 0.5256], ["P", 0.097, 0.2005, 0.913], ["O", 0.1312, 0.1135, 0.409], ["O", 0.5112, 0.9952, 0.4895], ["P", 0.055, 0.3807, 0.8091], ["O", 0.6944, 0.0523, 0.6056], ["B", 0.4827, 0.1083, 0.5054], ["O", 0.9496, 0.4758, 0.9748], ["O", 0.5242, 0.7505, 0.8571], ["O", 0.6663, 0.5967, 0.9136], ["P", 0.9764, 0.9928, 0.9432], ["O", 0.5596, 0.2309, 0.5954], ["O", 0.3709, 0.3653, 0.4958], ["O", 0.5705, 0.2028, 0.4926], ["O", 0.4716, 0.0607, 0.6118]]}, "definitions": "The barrier for holes is the channel's valence edge less the insulator's, and that for electrons is the insulator's conduction edge less the channel's. By our own rule, the glass's valence edge passes over one filled level for every 20 anions, which in oxides usually puts it 0.2 to 0.7 eV under the highest, and with nitrogen can put it further. Its conduction edge passes over up to as many empty levels that are spread over fewer than ten atoms.", "run_times": ["r²SCAN and HSE06 on the channel's crystal in our DFT code (8 atoms): 44 s on 16 vCPUs (Intel Xeon).", "melt, quench and vibrations of the glass with PET-MAD, 6 runs (109 atoms): 2,769 to 3,545 s each on 4 vCPUs (AMD EPYC).", "r²SCAN relaxation of the glass in our DFT code, 5 runs (109 atoms): 585 to 1,845 s each on 16 vCPUs (AMD EPYC, Intel Xeon).", "levels of the glass in our DFT code, once with HSE06 and twice with dielectric-dependent PBE0, 5 runs (109 atoms): 256 to 562 s each on 16 vCPUs (AMD EPYC, Intel Xeon).", "r²SCAN relaxation of the glass in our DFT code, with no result: 3,229 s on 16 vCPUs (Intel Xeon).", "melt and quench of the insulator on the channel with PET-MAD, 10 runs (240 atoms): 537 to 1,461 s each on 16 vCPUs (AMD EPYC, Intel Xeon).", "r²SCAN relaxation of the stack in our DFT code, 10 runs (240 atoms): 346 to 1,359 s each on 16 vCPUs (AMD EPYC, Intel Xeon)."]}